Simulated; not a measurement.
{"formula": "TiFe5", "space_group": "Cmmm", "property": "magnetic moments under pressure", "method": {"name": "r²SCAN, from cells of slightly less and more volume with the shape and atoms relaxed, at 0 K", "program": "dft", "known_error": "In our tests of r²SCAN on three strongly magnetic metals, the net moment's fall with pressure was within 12% of the measured one in two of them, but three times too small in YFe₂, and in 29 crystals whose d ln m/d ln V was 1 or more, another meta-GGA found no magnetic order in half, and typically differed by a factor of two in the rest."}, "notes": ["The remaining notes are on the crystal's structure and ground state.", "r²SCAN puts the magnetic metals Cr, Fe and Co too low in energy beside many of their compounds, so one that has been made can seem unstable, most of all where that element is among its competing phases.", "r²SCAN can give a metal moments that are too large, or that the real one lacks, and can choose the wrong order."], "structure": {"cell": {"a": 4.096, "b": 8.834, "c": 4.033}, "sites": [["Ti", "2a", 0, 0, 0], ["Fe", "2c", 0.5, 0, 0.5], ["Fe", "4i", 0, 0.3305, 0], ["Fe", "4j", 0, 0.1721, 0.5]], "relaxed_in": "r²SCAN", "starting_structure": "a calculated one from the Alexandria database"}, "values": {"log_moment_slope_with_log_volume": 1.01, "hydrostatic_bulk_modulus_GPa": 148}, "ground_state": {"method": "r²SCAN", "program": "dft", "energy_above_hull_meV_per_atom": 31, "magnetic_order": "ferrimagnetic"}, "notes_on_the_results": {"notes": ["With 2% less and more volume (steps of 0.02 in ln V), and the shape and atoms relaxed, in the same magnetic order, the pressure changes by +3.18 and −2.73 GPa, which is a bulk modulus of 148 GPa. Each 1% of volume changes a by 0.37%, b by 0.35% and c by 0.29%.", "The integral of the spin density's size, which is 2.51 μB per atom, changes by −1.94% when squeezed and by +2.10% when stretched, so d ln m/d ln V is 1.01. The net moment changes by −0.140 and +0.179 μB per formula unit."]}, "run_times": {"this_property": ["r²SCAN relaxation in a fixed cell, 8 runs (6 atoms, 1,152 k-points, spin-polarised): from 14 s (1 step) to 20 s (3 steps) on 16 vCPUs (AMD EPYC), summing to 2.2 min."]}}